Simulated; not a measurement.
{"formula": "PtAu2", "space_group": "P-3m1", "property": "Mössbauer parameters", "of": {"nucleus": "197Au"}, "method": {"name": "r²SCAN", "program": "dft", "known_error": "Those of linear gold(I) were 11 to 38% too small, and those of square-planar gold(III) up to 1.9 mm/s off, most of all where the measured one is near zero."}, "notes": ["Spin–orbit coupling is left out, which can move the gradients at and beside Pt and Au. In our tests it moved some heavy elements' by next to nothing, and Bi's in Bi₂Se₃ by over half."], "structure": {"cell": {"a": 2.855, "c": 7.082}, "sites": [["Pt", "1a", 0, 0, 0], ["Au", "2d", "1/3", "2/3", 0.3303]], "relaxed_in": "r²SCAN", "starting_structure": "a calculated one from the Alexandria database"}, "values": {"sites": {"Au": {"isomer_shift_mm_per_s": null, "quadrupole_splitting_mm_per_s": -0.24, "Vzz_1e21_V_per_m2": -2.28, "asymmetry": 0, "Vzz_axis": "along c"}}}, "ground_state": {"method": "r²SCAN", "program": "dft", "energy_above_hull_meV_per_atom": 12, "magnetic_order": "none"}, "notes_on_the_results": {"notes": ["The parameters are for atoms at rest. Velocities are for the γ ray of 77.3 keV. The splitting has the sign of eQVzz, for the ground level's tabulated quadrupole moment Q of +547 mb (Stone, IAEA, INDC(NDS)-0833, 2021).", "At Au the isomer shift comes out as −0.94 mm/s.", "At Au, a coarser mesh of k-points changes the quadrupole splitting by 0.01 mm/s.", "By Löwdin's projections in the DFT code, Au's d orbitals hold 9.75 electrons, and dxy + dx²−y² − (dxz + dyz)/2 − dz² is +0.01, with z along the axis of Vzz. These counts move charge from anions to cations, so they compare only between sites with like neighbours, and to about 0.03 electron. A positive imbalance makes Vzz more positive, but uneven p orbitals, which aren't counted, often outweigh it.", "The isomer shift is against a source in Pt, from the density at the nucleus by a straight line that is fitted to the measured shifts of 12 sites. It misses those by nearly a fifth of their range, so the shift isn't given as a value."]}, "run_times": {"this_property": ["r²SCAN single point with electric field gradients (3 atoms, 19,773 k-points): 1.7 min on 4 vCPUs (Intel Xeon).", "r²SCAN single point with electric field gradients on a coarser k-mesh as a check (3 atoms, 9,000 k-points): 21 s on 4 vCPUs (Intel Xeon).", "r²SCAN single point (3 atoms, 4,608 k-points): 24 s on 4 vCPUs (AMD EPYC).", "Together these used 9.7 vCPU-minutes."]}}